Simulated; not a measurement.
{"formula": "HgIn2NpI6", "space_group": "R3", "property": "Bader charges", "method": {"name": "r²SCAN+U (U = 1 eV on Np), with Bader's analysis of the density", "program": "our DFT code", "known_error": "In our tests on over 100 crystals, our DFT code's and VASP's mean charges of an element differed by 0.01 e in the median, and by about 0.3 e at most, in perchlorates, where our DFT code's match a calculation with all the electrons."}, "notes": ["A Bader charge is not an oxidation state: in a salt it's usually smaller, and in an alloy it also counts how the atoms share the space.", "Our own script averages the atoms' charges, and gives any maximum of the density on a bond between two like atoms of a non-metal or metalloid to those atoms.", "The values leave out spin–orbit coupling.", "The remaining notes are on the crystal's structure and ground state.", "The ground state's moments on neptunium are the spins alone, without the orbital moments that spin–orbit coupling brings. The real moments on neptunium, and their order, may be quite different, or they may vanish.", "r²SCAN+U can choose the wrong magnetic order, or give one to a crystal that really has none."], "caution": "The crystal's structure or ground state is in some doubt; see the notes after the results.", "values": {"mean_charges_e": {"Hg": -0.01, "In": 0.68, "Np": 1.92, "I": -0.55}, "mean_basin_volumes_Å3": {"Hg": 47.4, "In": 32.7, "Np": 21.4, "I": 52.7}}, "structure": {"cell": {"a": 8.383, "c": 24.112}, "sites": [["Hg", "3a", 0, 0, 0], ["In", "3a", 0, 0, 0.1452], ["In", "3a", 0, 0, 0.67], ["Np", "3a", 0, 0, 0.4961], ["I", "9b", 0.0416, 0.3137, 0.4258], ["I", "9b", 0.0699, 0.7173, 0.2365]], "relaxed_in": "r²SCAN+U (U = 1 eV on Np)", "starting_structure": "a calculated one from the Alexandria database"}, "ground_state": {"method": "r²SCAN+U", "program": "our DFT code", "energy_above_hull_meV_per_atom": 144, "magnetic_order": "antiferromagnetic"}, "notes_on_the_results": {"notes": ["The basins leave out 8% of the cell, where the density is under 0.001 electrons per bohr³.", "The remaining notes are on the crystal's structure and ground state.", "The crystal's relaxation moved far from the starting structure.", "The spins lie 8.4 Å or more apart and hardly couple, so they would be paramagnetic at all but the lowest temperatures.", "The ground state's band edges weren't searched for again with spin–orbit coupling, so its gap with that may be too wide."]}, "run_times": {"this_property": ["Our DFT code, r²SCAN+U single point with Bader charges (20 atoms, 54 k-points, spin-polarised): 8.8 min on 16 vCPUs (Intel Xeon)."]}}